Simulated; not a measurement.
{"formula": "Zn3BeS4", "space_group": "P-43m", "property": "effective masses", "method": {"name": "r²SCAN without spin–orbit coupling or phonons, as the bare bands' conductivity masses, averaged over each edge's carriers at 300 K", "program": "The DFT code and BoltzTraP2 26.3.1", "known_error": "In our tests against HSE06 with spin–orbit coupling, r²SCAN's mean masses were 8% off for the electrons of 12 semiconductors and 13% off for the holes of nine, which were mostly too light."}, "notes": ["The distance to the next band is the least at one k-point, among the states within 0.1 eV of the edge.", "Spin–orbit coupling splits a degenerate valence top, and in our tests on nine cubic crystals made the holes' density-of-states mass 1.8 times lighter.", "The remaining notes are on the crystal's structure and ground state.", "The gap in r²SCAN is typically 20 to 30% too narrow, by our tests."], "values": {"electron_mass_mₑ": 0.26, "electron_density_of_states_mass_mₑ": 0.26, "effective_density_of_conduction_states_at_300_K_per_cm3": 3.2e+18, "conduction_bottom_at": "Γ", "distance_to_the_next_conduction_band_eV": 0.28, "hole_mass_mₑ": 0.88, "hole_density_of_states_mass_mₑ": 2.9, "effective_density_of_valence_states_at_300_K_per_cm3": 1.3e+20, "valence_top_at": "Γ", "distance_to_the_next_valence_band_eV": 0.0}, "structure": {"cell": {"a": 5.26}, "sites": [["Zn", "3c", 0, 0.5, 0.5], ["Be", "1a", 0, 0, 0], ["S", "4e", 0.2356, 0.2356, 0.2356]], "relaxed_in": "r²SCAN", "starting_structure": "a calculated one from the Alexandria database"}, "ground_state": {"method": "r²SCAN", "program": "dft", "energy_above_hull_meV_per_atom": 20, "magnetic_order": "none"}, "notes_on_the_results": {"notes": ["Three bands meet at the valence top."]}, "run_times": {"this_property": ["r²SCAN single point with band energies, 4 runs (8 atoms, 54 k-points): from 7 s (bands at 28 k-points) to 17 s (bands at 166 k-points) on 4 vCPUs (AMD EPYC), summing to 52 s.", "r²SCAN single point with band energies, 2 runs (8 atoms, 54 k-points, bands at 320 k-points): 7 to 12 s each on 16 vCPUs (AMD EPYC).", "BoltzTraP2, band interpolation and Boltzmann transport (8 atoms, 7 bands, 479 irreducible k-points): 22 s on 4 vCPUs (AMD EPYC).", "Together these used 10 vCPU-minutes."]}}